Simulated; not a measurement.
{"formula": "Sc2RuAuC", "space_group": "P4/mmm", "property": "Mössbauer parameters", "of": {"nucleus": "197Au"}, "method": {"name": "r²SCAN", "program": "dft", "known_error": "Those of linear gold(I) were 11 to 38% too small, and those of square-planar gold(III) up to 1.9 mm/s off, most of all where the measured one is near zero."}, "notes": ["Spin–orbit coupling is left out, which can move the gradients at and beside Au. In our tests it moved some heavy elements' by next to nothing, and Bi's in Bi₂Se₃ by over half.", "The line was fitted to shifts from −1.47 to +2.45 mm/s, so one outside that range may be further off."], "structure": {"cell": {"a": 4.544, "c": 3.868}, "sites": [["Sc", "2e", 0, 0.5, 0.5], ["Ru", "1a", 0, 0, 0], ["Au", "1c", 0.5, 0.5, 0], ["C", "1b", 0, 0, 0.5]], "relaxed_in": "r²SCAN", "starting_structure": "a calculated one from the Alexandria database"}, "values": {"sites": {"Au": {"isomer_shift_mm_per_s": null, "quadrupole_splitting_mm_per_s": 0.1, "Vzz_1e21_V_per_m2": 0.99, "asymmetry": 0, "Vzz_axis": "along c"}}}, "ground_state": {"method": "r²SCAN", "program": "dft", "energy_above_hull_meV_per_atom": 39, "magnetic_order": "none"}, "notes_on_the_results": {"notes": ["The parameters are for atoms at rest. Velocities are for the γ ray of 77.3 keV. The splitting has the sign of eQVzz, for the ground level's tabulated quadrupole moment Q of +547 mb (Stone, IAEA, INDC(NDS)-0833, 2021).", "At Au the isomer shift comes out as +4.45 mm/s.", "At Au, a coarser mesh of k-points changes the quadrupole splitting by 0.01 mm/s.", "By Löwdin's projections in the DFT code, Au's d orbitals hold 9.62 electrons, and dxy + dx²−y² − (dxz + dyz)/2 − dz² is +0.03, with z along the axis of Vzz. These counts move charge from anions to cations, so they compare only between sites with like neighbours, and to about 0.03 electron. A positive imbalance makes Vzz more positive, but uneven p orbitals, which aren't counted, often outweigh it.", "The isomer shift is against a source in Pt, from the density at the nucleus by a straight line that is fitted to the measured shifts of 12 sites. It misses those by nearly a fifth of their range, so the shift isn't given as a value."]}, "run_times": {"this_property": ["r²SCAN single point with electric field gradients (5 atoms, 4,732 k-points): 41 s on 4 vCPUs (Intel Xeon).", "r²SCAN single point with electric field gradients on a coarser k-mesh as a check (5 atoms, 2,200 k-points): 14 s on 4 vCPUs (Intel Xeon).", "r²SCAN single point (5 atoms, 1,134 k-points): 12 s on 4 vCPUs (AMD EPYC).", "Together these used 4.5 vCPU-minutes."]}}